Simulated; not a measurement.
{"formula": "BaIn2Se4", "space_group": "Fddd", "property": "point defect", "of": {"defect": "In on Se's site", "site": ["Se", "32h", 0.0166, 0.0853, 0.7512]}, "method": {"name": "HSE06 supercell at one k-point, with the atoms held where r²SCAN+rVV10 left them after a search in PBEsol, and corrected for its size", "program": "VASP 6.6.1, with our DFT code for the band gap and the permittivities, and pydefect 0.10.1 for the correction"}, "notes": ["Charges from +3 to −3 were calculated, in a supercell of 56 atoms whose images lie 13.2 Å apart. There, at one mean-value k-point, away from Γ, VASP relaxed 25 defect structures with PBEsol, and then, with r²SCAN+rVV10, the best at each charge that the defect held. A relaxation stops, often at its first step in the second functional, once it is predicted to gain under 4 meV more in the first or 8 meV in the second, and that gain is counted. One that runs out of steps may have up to 50 meV left. The size correction (after Kumagai and Oba) uses a static permittivity of 8.0 to 10.6 by axis. Of three sites it is on the one that is lowest at a charge of −3, by 0.09 and 0.17 eV in PBEsol. Its other charges were started only there, and on another site its levels may differ. Of the four sites that Se has, only three were calculated.", "The remaining notes are on the crystal's structure and ground state.", "The gap in r²SCAN+rVV10 is typically 20 to 30% too narrow, by our tests."], "caution": "Some of these results are doubtful; see the notes after them.", "structure": {"origin_choice": 2, "cell": {"a": 13.639, "b": 22.529, "c": 22.768}, "sites": [["Ba", "8a", 0.125, 0.125, 0.125], ["Ba", "8b", 0.125, 0.125, 0.625], ["Ba", "16g", 0.125, 0.125, 0.3726], ["In", "32h", 0.0868, 0.3043, 0.2498], ["In", "32h", 0.1245, 0.2613, 0.7507], ["Se", "32h", 0.001, 0.25, 0.3372], ["Se", "32h", 0.0014, 0.2504, 0.6633], ["Se", "32h", 0.0043, 0.0927, 0.2488], ["Se", "32h", 0.0166, 0.0853, 0.7512]], "relaxed_in": "r²SCAN+rVV10", "starting_structure": "a calculated one from the Materials Project"}, "values": {"host_band_gap_eV": 2.67, "stable_charges": null, "transition_levels": [{"charges": "+3/+2", "above_valence_band_eV": 0.79, "below_conduction_band_eV": 1.88}, {"charges": "+2/+1", "above_valence_band_eV": 0.83, "below_conduction_band_eV": 1.84}, {"charges": "+1/-1", "above_valence_band_eV": null, "below_conduction_band_eV": null}]}, "ground_state": {"method": "r²SCAN+rVV10", "program": "our DFT code", "energy_above_hull_meV_per_atom": 0, "magnetic_order": "none"}, "notes_on_the_results": {"notes": ["VASP then ran HSE06 on seven of the defect's structures and on the perfect cell, with the atoms held. Those are the states that were stable in r²SCAN or might become so, and the hybrid hasn't tested any other charge. The valence-band top is the perfect cell's highest level, moved by r²SCAN's step from its k-point to the true top, and the gap of 2.7 eV is HSE06's by our DFT code.", "As the Fermi level rises through the gap, the defect's charge seems to go from +3 to +2, then +1, then −1. (+3/+2) lies 0.79 eV above the valence-band top and 1.88 eV below the conduction-band bottom. (+2/+1) lies 0.83 eV above the valence-band top and 1.84 eV below the conduction-band bottom. (+1/−1) isn't settled: at a charge of 0, the study in r²SCAN, with self-interaction taken out, traps its electron, and the hybrid binds it less than that study does, and by under 0.6 eV if at all, on a structure from that study. Whatever that state's energy, the charges +1 and −1 cross 2.20 eV above the valence-band top and 0.47 eV below the conduction-band bottom, so the donor level is at least that deep. The charge of −1 may not be stable at all, since the state at a charge of 0 may lie lower.", "Counting from the valence-band top, the study from r²SCAN+rVV10's energies, in the same gap, has (+3/+2) at 0.57 eV; (+2/+1) at 0.75 eV; (+1/−1) at 2.11 eV; (−1/−3) unsettled at 2.65 eV.", "At a charge of −1, it has 2 In at 2.73 to 2.90 Å, 1 Se at 3.25 Å and 1 Ba at 3.26 Å, where Se had 2 In at 2.55 to 2.63 Å and 2 Ba at 3.35 Å (of which 1 Ba is now 4.49 Å away), and lies 1.2 Å off the site. At a charge of +1, it has 3 Se at 2.72 to 2.96 Å and 1 In at 3.08 Å, where Se had 2 In at 2.55 to 2.63 Å and 2 Ba at 3.35 Å (of which 2 Ba are now 3.98 to 5.35 Å away and 1 In is now 3.97 Å away), and lies 2.1 Å off the site, and one In atom has moved 2.0 Å off its site. At a charge of +2, with one unpaired electron and 63% of the atoms' spin on two In and one Se, it has 3 Se at 2.63 to 2.78 Å and 1 In at 2.92 Å, where Se had 2 In at 2.55 to 2.63 Å and 2 Ba at 3.35 Å (of which 2 Ba are now 4.18 to 5.55 Å away and 1 In is now 3.87 Å away), and lies 2.3 Å off the site, and one In atom has moved 1.7 Å off its site. At a charge of +3, it has 3 Se at 2.63 to 3.03 Å and 1 In at 2.74 Å, where Se had 2 In at 2.55 to 2.63 Å and 2 Ba at 3.35 Å (of which 2 Ba are now 3.89 to 5.27 Å away and 1 In is now 3.54 Å away), and lies 2.1 Å off the site, and one In atom has moved 1.1 Å away from the defect's site.", "These further numbers aren't settled. A state at a charge of 0 isn't counted, since a carrier is bound less than in r²SCAN with its self-interaction taken out. If it is counted, then by HSE06's own states, at +3, +2, +1, 0, −1 and −3, the metastable (+1/0) lies 0.18 eV below the conduction-band bottom.", "No charge more positive than +3 was calculated, though it may reach one, so a level may be missing. At a charge of +1, +2 and +3 it has moved so far that it is really an interstitial beside a vacancy. Only the nearest neighbours are listed, so longer bonds may be left out.", "The charge +2 is stable by only 0.02 eV, which is within this method's error, so it may not be stable at all. HSE06 often makes so wide a gap too narrow, by a few tenths of an eV or, in the widest, by over 2 eV, so levels may lie further from one edge or both than is given, and one just inside the true gap may be missed."], "on_the_method": {"known_error": "This sort of defect wasn't checked systematically, but donors' levels deeper than 0.1 eV were 0.3 eV from measured ones on average, and anion vacancies' 0.5 eV."}}, "run_times": {"this_property": ["Our DFT code, r²SCAN single point, 2 runs (56 atoms): 13 s (9 k-points) and 30 s (3×3×3 k-mesh) on 16 vCPUs (AMD EPYC).", "Our DFT code, r²SCAN single point with band energies, 3 runs (56 atoms): from 22 s (9 k-points, bands at 4 k-points) to 35 s (3×3×3 k-mesh, bands at 4 k-points) on 16 vCPUs (AMD EPYC), summing to 90 s.", "Our DFT code, HSE06 single point (56 atoms, 3 k-points): 6.6 min on 32 vCPUs (AMD EPYC).", "Our DFT code, r²SCAN DFPT Γ-point phonons, permittivity and Born charges with their ground state (56 atoms, 2×2×2 k-mesh, further k-points of its own for the field's response): 9.4 min on 16 vCPUs (AMD EPYC).", "pydefect, finite-size charge corrections, 36 runs: 2 to 3 s each on 4 vCPUs (AMD EPYC), summing to 83 s.", "Its runs, timed or not, include those on the perfect crystal, and the semilocal search for the defect's structures."]}}